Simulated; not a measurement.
{"formula": "AlNS2Cl6", "space_group": "P2_1/m", "property": "Bader charges", "method": {"name": "r²SCAN+rVV10, with Bader's analysis of the density", "program": "our DFT code", "known_error": "In our tests on over 100 crystals, our DFT code's and VASP's mean charges of an element differed by 0.01 e in the median, and by about 0.3 e at most, in perchlorates, where our DFT code's match a calculation with all the electrons."}, "notes": ["Sites are numbered by element in the order of the structure's list, and are given only where an element's atoms differ by 0.05 e or more.", "A Bader charge is not an oxidation state: in a salt it's usually smaller, and in an alloy it also counts how the atoms share the space.", "Our own script averages the atoms' charges, and gives any maximum of the density on a bond between two like atoms of a non-metal or metalloid to those atoms.", "The remaining notes are on the crystal's structure and ground state.", "In a crystal of molecules, the gap in r²SCAN+rVV10 was typically 35 to 45% narrower than by G₀W₀ in our tests."], "structure": {"cell": {"a": 6.012, "b": 13.46, "c": 12.434, "beta": 97.53}, "sites": [["Al", "2e", 0.0121, 0.25, 0.0343], ["Al", "2e", 0.1691, 0.25, 0.518], ["N", "4f", 0.2568, 0.5564, 0.7572], ["S", "4f", 0.2451, 0.0206, 0.8472], ["S", "4f", 0.3638, 0.6002, 0.662], ["Cl", "2e", 0.047, 0.25, 0.3467], ["Cl", "2e", 0.5285, 0.25, 0.5361], ["Cl", "2e", 0.6901, 0.25, 0.0876], ["Cl", "2e", 0.9696, 0.25, 0.8592], ["Cl", "4f", 0.0543, 0.1177, 0.5886], ["Cl", "4f", 0.1849, 0.1154, 0.0902], ["Cl", "4f", 0.3684, 0.0179, 0.3659], ["Cl", "4f", 0.4974, 0.6172, 0.1487]], "relaxed_in": "r²SCAN+rVV10", "starting_structure": "a measured one from the Crystallography Open Database"}, "values": {"mean_charges_e": {"Al": 2.46, "N": -1.54, "S": 1.33, "Cl": -0.6}, "charges_of_unlike_sites_e": {"Cl1": -0.79, "Cl2": -0.81, "Cl3": -0.82, "Cl4": -0.79, "Cl5": -0.81, "Cl6": -0.81, "Cl7": -0.17, "Cl8": -0.17}, "mean_basin_volumes_Å3": {"Al": 4.5, "N": 14.6, "S": 19.6, "Cl": 31.6}}, "ground_state": {"method": "r²SCAN+rVV10", "program": "our DFT code", "energy_above_hull_meV_per_atom": 58, "magnetic_order": "none"}, "notes_on_the_results": {"notes": ["The remaining notes are on the crystal's structure and ground state.", "Its volume ends 6% smaller than in the measured structure from which it began. The calculation leaves out thermal and zero-point expansion."]}, "run_times": {"this_property": ["Our DFT code, r²SCAN+rVV10 single point with Bader charges (40 atoms, 40 k-points): 66 s on 16 vCPUs (Intel Xeon)."]}}